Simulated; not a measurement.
{"formula": "LiCa2LaTe4", "space_group": "P2/m", "property": "Bader charges", "method": {"name": "r²SCAN+rVV10, with Bader's analysis of the density", "program": "our DFT code", "known_error": "In our tests on over 100 crystals, our DFT code's and VASP's mean charges of an element differed by 0.01 e in the median, and by about 0.3 e at most, in perchlorates, where our DFT code's match a calculation with all the electrons."}, "notes": ["Sites are numbered by element in the order of the structure's list, and are given only where an element's atoms differ by 0.05 e or more.", "A Bader charge is not an oxidation state: in a salt it's usually smaller, and in an alloy it also counts how the atoms share the space.", "Our own script averages the atoms' charges, and gives any maximum of the density on a bond between two like atoms of a non-metal or metalloid to those atoms.", "The values leave out spin–orbit coupling.", "The remaining notes are on the crystal's structure and ground state.", "Without spin–orbit coupling, a narrow gap in r²SCAN+rVV10 of a compound of Sb, Te, Hg or Tl can be too wide as well as too narrow.", "With spin–orbit coupling a gap in r²SCAN+rVV10 is usually too narrow, so it needn't be nearer the real one than the gap without."], "values": {"mean_charges_e": {"Li": 0.91, "Ca": 1.47, "La": 1.75, "Te": -1.4}, "charges_of_unlike_sites_e": {"Te1": -1.38, "Te2": -1.43}, "mean_basin_volumes_Å3": {"Li": 4.6, "Ca": 14.8, "La": 23.2, "Te": 49.6}}, "structure": {"cell": {"a": 7.699, "b": 4.524, "c": 7.768, "beta": 109.02}, "sites": [["Li", "1a", 0, 0, 0], ["Ca", "1f", 0, 0.5, 0.5], ["Ca", "1g", 0.5, 0, 0.5], ["La", "1e", 0.5, 0.5, 0], ["Te", "2m", 0.2423, 0, 0.7502], ["Te", "2n", 0.2464, 0.5, 0.2492]], "relaxed_in": "r²SCAN+rVV10", "starting_structure": "a calculated one from the Alexandria database"}, "ground_state": {"method": "r²SCAN+rVV10", "program": "our DFT code", "energy_above_hull_meV_per_atom": 36, "magnetic_order": "none"}, "run_times": {"this_property": ["Our DFT code, r²SCAN+rVV10 single point with Bader charges (8 atoms, 144 k-points): 20 s on 4 vCPUs (Intel Xeon)."]}}